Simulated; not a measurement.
{"formula": "Sc3IrB7", "space_group": "Cmcm", "property": "Mössbauer parameters", "of": {"nucleus": "193Ir"}, "method": {"name": "r²SCAN", "program": "dft", "known_error": "These runs use's own PAW data, which differ from the ground state's."}, "notes": ["Spin–orbit coupling is left out, which can move the gradients at and beside Ir. In our tests it moved some heavy elements' by next to nothing, and Bi's in Bi₂Se₃ by over half."], "structure": {"cell": {"a": 3.335, "b": 14.902, "c": 9.017}, "sites": [["Sc", "4c", 0, 0.2506, 0.25], ["Sc", "8f", 0, 0.1082, 0.5568], ["Ir", "4c", 0, 0.0511, 0.25], ["B", "4c", 0, 0.4435, 0.25], ["B", "8f", 0, 0.272, 0.5328], ["B", "8f", 0, 0.3657, 0.6505], ["B", "8f", 0, 0.4836, 0.5936]], "relaxed_in": "r²SCAN", "starting_structure": "a calculated one from the Alexandria database"}, "values": {"sites": {"Ir": {"isomer_shift_mm_per_s": 0.43, "quadrupole_splitting_mm_per_s": 0.46, "Vzz_1e21_V_per_m2": 2.8, "asymmetry": 0.64, "Vzz_axis": "along b"}}}, "ground_state": {"method": "r²SCAN", "program": "dft", "energy_above_hull_meV_per_atom": 51, "magnetic_order": "none"}, "notes_on_the_results": {"notes": ["The parameters are for atoms at rest. Velocities are for the γ ray of 73 keV. The splitting has the sign of eQVzz, for the ground level's tabulated quadrupole moment Q of +751 mb (Stone, IAEA, INDC(NDS)-0833, 2021).", "By Löwdin's projections in the DFT code, Ir's d orbitals hold 7.61 electrons, and dxy + dx²−y² − (dxz + dyz)/2 − dz² is −0.09, with z along the axis of Vzz. These counts move charge from anions to cations, so they compare only between sites with like neighbours, and to about 0.03 electron. A positive imbalance makes Vzz more positive, but uneven p orbitals, which aren't counted, often outweigh it.", "The isomer shift is against Ir metal, from the density at the nucleus by a straight line that is fitted to the measured shifts of 7 sites. So few sites make the known error itself unsure, and five of them are complex ions, which we calculated in salts of our own choice."]}, "run_times": {"this_property": ["r²SCAN single point with electric field gradients (22 atoms, 900 k-points): 80 s on 4 vCPUs (Intel Xeon).", "r²SCAN single point with electric field gradients on a coarser k-mesh as a check (22 atoms, 450 k-points): 74 s on 4 vCPUs (Intel Xeon).", "r²SCAN single point (22 atoms, 450 k-points): 18 s on 16 vCPUs (AMD EPYC).", "Together these used 15 vCPU-minutes."]}}